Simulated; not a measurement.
{"formula": "Cs2NaTlI4", "space_group": "P2/m", "property": "electric field gradients and quadrupole couplings", "method": {"name": "r²SCAN+rVV10", "program": "dft", "known_error": "In our tests on 74 crystals, 83 quadrupole couplings of various elements lay typically 10% from the measured ones, and within 25% four times in five, though small ones can be far off."}, "notes": ["The gradients are for atoms at rest. Vzz is the tensor's principal value of largest size. A coupling is the size of eQVzz/h, for the isotope's tabulated quadrupole moment Q (Stone, IAEA, INDC(NDS)-0833, 2021). A site's number counts its element's sites in the structure's order.", "Spin–orbit coupling is left out, which can move the gradients at and beside Tl and I. In our tests it moved some heavy elements' by next to nothing, and Bi's in Bi₂Se₃ by over half.", "We haven't compared a gradient at Tl with measurement, so the known error doesn't cover it.", "The remaining notes are on the crystal's structure and ground state.", "Without spin–orbit coupling, the gap in r²SCAN+rVV10 of a halide of Tl or Pb is typically about 10% too narrow.", "With spin–orbit coupling a gap in r²SCAN+rVV10 is usually too narrow, so it needn't be nearer the real one than the gap without."], "structure": {"cell": {"a": 8.759, "b": 5.005, "c": 8.908, "beta": 108.64}, "sites": [["Cs", "1a", 0, 0, 0], ["Cs", "1e", 0.5, 0.5, 0], ["Na", "1f", 0, 0.5, 0.5], ["Tl", "1g", 0.5, 0, 0.5], ["I", "2m", 0.2251, 0, 0.709], ["I", "2n", 0.248, 0.5, 0.2856]], "relaxed_in": "r²SCAN+rVV10", "starting_structure": "a calculated one from the Alexandria database"}, "values": {"sites": {"Cs1": {"Vzz_1e21_V_per_m2": -5.13, "asymmetry": 0.17, "isotope": "133Cs", "quadrupole_coupling_size_MHz": 0.426, "highest_NQR_line_MHz": 0.091}, "Cs2": {"Vzz_1e21_V_per_m2": -3.94, "asymmetry": 0.3, "isotope": "133Cs", "quadrupole_coupling_size_MHz": 0.327, "highest_NQR_line_MHz": 0.069}, "Na": {"Vzz_1e21_V_per_m2": 0.174, "asymmetry": 0.08, "isotope": "23Na", "quadrupole_coupling_size_MHz": 0.439, "highest_NQR_line_MHz": 0.22}, "Tl": {"Vzz_1e21_V_per_m2": 3.35, "asymmetry": 0.58}, "I1": {"Vzz_1e21_V_per_m2": -1.67, "asymmetry": 0.16, "Vzz_axis": "at 61° to its shortest bond (to Na)", "isotope": "127I", "quadrupole_coupling_size_MHz": 27.8, "highest_NQR_line_MHz": 8.31}, "I2": {"Vzz_1e21_V_per_m2": 1.69, "asymmetry": 0.13, "Vzz_axis": "at 40° to its shortest bond (to Na)", "isotope": "127I", "quadrupole_coupling_size_MHz": 28.1, "highest_NQR_line_MHz": 8.39}}}, "ground_state": {"method": "r²SCAN+rVV10", "program": "dft", "energy_above_hull_meV_per_atom": 54, "magnetic_order": "none"}, "notes_on_the_results": {"notes": ["By Löwdin's projections, I1's p orbital along the axis of Vzz holds 1.81 electrons, and the two across it 1.82 each on average; I2's p orbital along the axis of Vzz holds 1.80 electrons, and the two across it 1.79 each on average. These counts move charge from anions to cations, so they compare only between sites with like neighbours, and to about 0.03 electron. In our tests an imbalance of under 0.2 electron followed the gradient poorly."]}, "run_times": {"this_property": ["r²SCAN+rVV10 single point with electric field gradients (8 atoms, 120 k-points): 37 s on 4 vCPUs (Intel Xeon).", "r²SCAN+rVV10 single point (8 atoms, 120 k-points): 51 s on 4 vCPUs (Intel Xeon).", "Together these used 5.9 vCPU-minutes."]}}